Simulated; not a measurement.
{"formula": "TiCr2", "space_group": "P6_3/mmc", "property": "the elastic constants, and the bulk, shear and Young's moduli", "method": {"name": "small strains, starting from the crystal as relaxed in BEEF-vdW", "program": "VASP 6.6.1", "run_in": "BEEF-vdW", "as_run": ["VASP strained the relaxed crystal, in BEEF-vdW."], "in_general": "The cell is strained slightly along each independent direction, its atoms are relaxed, and the elastic constants are read from the stresses, in the ground state's own method and magnetic order. The moduli are Hill's means for a dense polycrystal at 0 K. They say how a perfect crystal gives at first, and nothing of when it yields or breaks. Our DFT code, VASP or ABINIT gives the forces and stresses, and our own scripts fit the constants to them. Outside our DFT code they also relax the atoms, and they correct VASP's stress for its cutoff."}, "notes": ["VASP strained the relaxed crystal, in BEEF-vdW."], "structure": {"cell": {"a": 4.884, "c": 7.843}, "sites": [["Ti", "4f", "1/3", "2/3", 0.0606], ["Cr", "2a", 0, 0, 0], ["Cr", "6h", 0.83, 0.66, 0.25]], "relaxed_in": "BEEF-vdW", "starting_structure": "a measured one from the Crystallography Open Database"}, "values": {"bulk_modulus_in_GPa": 196, "shear_modulus_in_GPa": 71, "Young's_modulus_in_GPa": 189}, "notes_on_the_results": {"notes": ["Elastic constants in GPa (atoms relaxed under strains of about 2%, x along a and y in the plane of a and b): C₁₁ = 311, C₁₂ = 139, C₁₃ = 145, C₃₃ = 290, C₄₄ = 56.3.", "A polycrystal, by Hill's mean: bulk modulus 196 GPa, shear modulus 70.7 GPa, Young's modulus 189 GPa, Poisson's ratio 0.34."]}, "run_times": {"this_calculation": ["The learned potential PET-OMat, finite-difference Hessian to precondition DFT's relaxation, 4 runs (12 atoms): 13 to 14 s each on 4 vCPUs (AMD EPYC), summing to 55 s.", "VASP, BEEF-vdW relaxation in a fixed cell for the elastic constants, 4 runs (12 atoms, 1,152 k-points): from 14 min (2 steps) to 29 min (3 steps) on 16 vCPUs, summing to 83 min.", "Together these used 22 vCPU-hours."]}}